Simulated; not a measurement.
{"formula": "Ca2FeRhSn4", "space_group": "Amm2", "property": "Bader charges", "method": {"name": "r²SCAN, with Bader's analysis of the density", "program": "our DFT code", "known_error": "In our tests on over 100 crystals, our DFT code's and VASP's mean charges of an element differed by 0.01 e in the median, and by about 0.3 e at most, in perchlorates, where our DFT code's match a calculation with all the electrons."}, "notes": ["Sites are numbered by element in the order of the structure's list, and are given only where an element's atoms differ by 0.05 e or more.", "A Bader charge is not an oxidation state: in a salt it's usually smaller, and in an alloy it also counts how the atoms share the space.", "Our own script averages the atoms' charges, and gives any maximum of the density on a bond between two like atoms of a non-metal or metalloid to those atoms.", "Electrons between the atoms, as in an electride, count as an atom's unless the density has a maximum there.", "The values leave out spin–orbit coupling.", "The remaining notes are on the crystal's structure and ground state.", "r²SCAN puts the magnetic metals Cr, Fe and Co too low in energy beside many of their compounds, so one that has been made can seem unstable, most of all where that element is among its competing phases.", "A non-collinear magnetic order, of which none was calculated, may be lower.", "r²SCAN can give a metal moments that are too large, or that the real one lacks, and can choose the wrong order."], "values": {"mean_charges_e": {"Ca": 1.36, "Fe": -0.25, "Rh": -1.13, "Sn": -0.34}, "charges_of_unlike_sites_e": {"Sn1": -0.41, "Sn2": -0.26}, "mean_basin_volumes_Å3": {"Ca": 14.3, "Fe": 17.6, "Rh": 23.1, "Sn": 27.6}}, "structure": {"cell": {"a": 7.537, "b": 4.279, "c": 11.153}, "sites": [["Ca", "2a", 0, 0, 0], ["Ca", "2b", 0.5, 0, 0.1329], ["Fe", "2a", 0, 0, 0.2778], ["Rh", "2b", 0.5, 0, 0.8571], ["Sn", "4c", 0.205, 0, 0.7136], ["Sn", "4c", 0.2975, 0, 0.4244]], "relaxed_in": "r²SCAN", "starting_structure": "a calculated one from the Open Quantum Materials Database"}, "ground_state": {"method": "r²SCAN", "program": "our DFT code", "energy_above_hull_meV_per_atom": 101, "magnetic_order": "ferromagnetic"}, "run_times": {"this_property": ["Our DFT code, r²SCAN single point with Bader charges (8 atoms, 768 k-points, spin-polarised): 8.1 min on 16 vCPUs (Intel Xeon)."]}}